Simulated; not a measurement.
{"material": "amorphous Al₆₁La₂₅Zr₁₄ oxide", "nominal_atomic_percent": {"Al": 23.74, "La": 9.73, "O": 61.09, "Zr": 5.45}, "how_its_cells_were_made": "The learned potential PET-MAD-S 1.6 cooled 6 melts of about 101 atoms (starting temperature 3300 to 3900 K) at 72 to 85 K/ps, with its pressure corrected to DFT's, to 45% of their starting temperature, and then to 300 K in a few ps. VASP, in r²SCAN+rVV10 without spin, then relaxed each glass's atoms and volume at 0 K. Springs kept the hot anions from pairing. So fast a quench leaves more disorder than a real glass has, and the composition may really crystallise or unmix.", "cell": "Number 6 of 6. One cell's values scatter about the glass's.", "atoms_in_the_cell": {"Al": 24, "La": 10, "O": 63, "Zr": 6}, "structure": {"method": "A learned potential's quench, last relaxed in r²SCAN+rVV10 by our DFT code.", "cubic_cell_side_angstrom": 10.844, "positions_angstrom": {"Al": [[5.33, 1.58, 6.18], [1.3, 8.05, 9.46], [5.44, 5.15, 2.01], [3.65, 10.36, 5.12], [9.95, 10.06, 8.49], [7.41, 9.94, 1.16], [4.91, 7.63, 3.75], [3.0, 6.19, 7.98], [6.69, 10.04, 8.02], [10.14, 3.5, 8.66], [6.48, 10.44, 4.83], [4.26, 10.08, 2.24], [7.41, 7.42, 1.76], [8.75, 9.42, 3.97], [0.58, 0.23, 5.73], [3.68, 4.5, 10.65], [5.15, 7.9, 6.97], [0.87, 3.61, 0.4], [2.24, 5.48, 4.89], [1.33, 9.83, 3.32], [0.05, 5.84, 7.4], [3.58, 10.36, 8.03], [0.66, 2.91, 5.61], [8.52, 1.06, 9.98]], "La": [[1.3, 0.28, 10.7], [5.21, 4.76, 5.42], [8.47, 7.17, 9.3], [2.64, 2.85, 7.91], [9.96, 1.31, 2.72], [10.06, 5.47, 3.26], [6.63, 3.62, 8.84], [4.42, 8.24, 10.5], [2.69, 2.62, 2.92], [6.44, 2.15, 2.73]], "O": [[8.64, 3.22, 2.37], [0.79, 3.05, 9.59], [1.8, 9.77, 5.28], [2.99, 4.94, 9.13], [0.86, 2.15, 1.39], [3.59, 10.3, 0.56], [5.67, 7.13, 5.45], [4.35, 5.84, 0.8], [5.1, 0.89, 4.54], [7.25, 5.26, 6.95], [4.35, 1.83, 1.54], [6.93, 8.37, 0.29], [10.51, 4.7, 0.99], [0.59, 10.38, 1.85], [9.45, 7.7, 4.4], [8.79, 2.92, 7.56], [2.43, 4.16, 0.94], [10.21, 0.68, 9.39], [6.51, 4.05, 1.22], [8.05, 5.45, 4.6], [8.13, 8.89, 2.41], [2.43, 9.31, 8.96], [5.09, 9.39, 4.09], [8.62, 6.28, 1.46], [7.85, 0.24, 3.82], [0.36, 4.09, 7.1], [9.93, 5.32, 8.85], [3.24, 5.6, 6.4], [6.46, 0.23, 6.6], [4.83, 4.04, 3.25], [4.97, 3.04, 7.09], [7.54, 9.03, 5.2], [4.41, 7.13, 8.35], [6.79, 8.25, 7.61], [1.37, 6.9, 8.1], [6.75, 2.77, 5.22], [6.12, 6.69, 2.73], [4.58, 3.11, 10.02], [2.98, 10.66, 3.34], [0.86, 1.45, 4.36], [9.63, 7.14, 6.95], [0.77, 6.27, 5.58], [8.21, 10.2, 8.84], [5.17, 10.1, 8.96], [3.65, 0.74, 6.59], [7.36, 5.42, 10.02], [8.89, 2.9, 10.07], [10.53, 8.71, 9.5], [8.5, 0.39, 0.79], [10.04, 3.46, 4.73], [1.27, 8.03, 3.3], [3.2, 0.95, 9.2], [3.58, 6.44, 3.95], [0.82, 1.58, 6.82], [4.0, 8.24, 2.17], [10.56, 9.85, 6.85], [2.24, 3.65, 5.13], [1.55, 5.28, 3.18], [6.71, 1.38, 9.82], [5.88, 10.62, 1.59], [2.02, 7.46, 0.15], [4.09, 9.22, 6.58], [10.42, 10.04, 4.3]], "Zr": [[0.21, 8.22, 5.52], [2.41, 6.8, 2.1], [8.35, 3.74, 5.82], [4.79, 1.08, 10.56], [8.49, 4.35, 0.66], [7.86, 7.07, 5.8]]}}, "density": {"method": "The volume that VASP's r²SCAN+rVV10 gave after the learned potential's quench.", "known_error": "It was 4% from the measured density (root mean square) in 45 oxide glasses and dense films.", "g_per_cm3": 4.68}, "thermal_conductivity": {"method": "Calculated by the harmonic theory of Allen and Feldman, in r²SCAN+rVV10 without spin, by our plane-wave PAW DFT code. That relaxed the cell's atoms again at its volume, to 0.003 eV/Å, and found its force constants by perturbation theory, at 500 eV and Γ. They were interpolated to 4×4×4 wavevectors, with the long-ranged forces of the Born charges. A mode's diffusivity sums its couplings to the others by the heat flux, and we gave that sum's delta function a Gaussian's standard deviation of 1.2 meV, which is four spacings of the lower half of the modes. The modes have Bose–Einstein statistics, and the structure is frozen at every temperature. Anharmonicity, the long free paths of sound waves, any electrons' heat and a film's interfaces are left out.", "known_error": "It usually reads low, and it failed its check on films. For about 55 bulk oxide glasses at room temperature, it gave a median 0.8 of the measured value, and 0.65 to 1.1 for eight in ten. About a quarter of those were measured as diffusivities, which we multiplied by our own heat capacities. For 19 oxide and nitride films the median was 0.8 too, but that range was 0.5 to 1.6, and it predicted the changes between one laboratory's films no better than assuming none. In–Zn and In–Ga–Zn oxides read 0.45 to 0.75, and no oxide of Hf or Zr could be checked. Other temperatures are nearly unchecked, and the cold values can be much lower still, as Si₃N₄'s was at 100 K.", "at_300_k_w_per_m_k": 0.963, "along_x_y_and_z_at_300_k_w_per_m_k": [0.971, 0.982, 0.935], "by_temperature_w_per_m_k": {"100 K": 0.401, "150 K": 0.606, "200 K": 0.763, "250 K": 0.879, "300 K": 0.963, "400 K": 1.07, "500 K": 1.13, "600 K": 1.16}}, "dielectric_response": {"method": "Perturbation theory in r²SCAN+rVV10 by our DFT code, on a shifted 2×2×2 mesh, with the ions' part from the harmonic modes at Γ. One soft mode can dominate that part in a cell.", "known_error": "These weren't themselves checked against measurements. In 356 oxide cells both constants were a median 2% above those of a method in VASP, whose static constant erred by about 25% against measured oxides. That one was 1.6 to 1.8 times too high for five of nine films with much La or Zr, and only 0.4 to 0.6 of the four highest measured constants, those of Nb₂O₅, SrTa₂O₆, LaLuO₃ and a bismuth borate.", "electronic_dielectric_constant": 3.56, "static_dielectric_constant": 14.1, "mean_born_charges_e": {"Al": 2.84, "La": 4.04, "O": -2.16, "Zr": 4.56}}, "run_times": ["r²SCAN+rVV10 relaxation, perturbation theory with a field and Allen–Feldman sums in our DFT code (103 atoms): 509 s on 16 vCPUs (AMD EPYC)."]}